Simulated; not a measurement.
{"film": "amorphous Ga–Zn oxide (Ga:Zn = 2:1)", "defect": "an oxygen vacancy", "series": "Oxygen vacancies in amorphous Ga–Zn oxide (Ga:Zn = 2:1), from site to site", "method": "Plane-wave PAW DFT in our DFT code, at the one k-point (¼, ¼, ¼) and at the film's own fixed lattice. r²SCAN found the structures, with the middle of a smooth cutoff at 330 eV in the searches and then at 540 eV. HSE06, DD-PBE0 and HISS are single points at those structures, at 510 eV. DD-PBE0 has 1/ε∞ = 0.313 of exact exchange, by the film's calculated ε∞, and HISS is a double range-separated hybrid. An even number of electrons was relaxed without spin, and then tested for a lower magnetic state in r²SCAN, but in the hybrids only at saddles with a narrow gap. \"HSE06, relaxed\" is no single point, but has each structure converged again in HSE06. At each charge DFT relaxed starting structures about the site, and for a full shell that stayed there a learned potential proposed more. The lowest form at the site was taken, which needn't be the lowest in the cell. Where hops were searched, it then settled, step by step, into any lower minimum that it reaches with its electrons kept, either over less than 0.2 eV or, if that minimum is no hop away, by a way no higher than its lowest hop. Values are for the settled form unless they say otherwise. A vacancy lies at that O site of the perfect film which is left over when all O are matched to those by the least movement, so it can move while trapped electrons stay on some of the same metals. An ionised one often settles at another site, and its main level then includes that move. Annealing, which wasn't done, would let an ionised one find lower sites and the glass close up further about it, and so raise its levels. A formation energy has the Fermi level at the conduction edge, counts O from ½O₂ and H from ½H₂ at rest, and has Kumagai and Oba's correction for a charge's images. A level (q/q′) is the Fermi level at which those charges tie. Levels are counted from the same method's conduction edge in the perfect cell, with its atoms at rest, so a negative one is in the gap and a positive one in the band. That edge is at Γ, from a 2×2×2 mesh. Electrons that spread over more than a quarter of the atoms are the band's, and give no value. Atoms' shares and charges, lengths and harmonic wavenumbers are r²SCAN's. A free energy adds the ideal gas and three modes for each atom that comes or goes, and no other change in the film's vibrations or edges. To see whether the glass itself had relaxed, each full shell's form was undone, with any missing O put back in the best of up to 25 holes. A form one hop away wasn't, and may include such a gain. It's the end of one of the lowest few hops, and others may end lower. In, Ga and Zn count as bonded to O within 2.65, 2.35 and 2.5 Å, and to H within 2.45, 2.2 and 2.25. A bond to O is broken or made if it passes that by 0.15 Å on both sides. Coordinates are in Å from the O, the vacant site, the H or the middle of two H.", "film's_making": "The film is modelled by 8 cubic, periodic and stoichiometric cells of 168 atoms, with no surface and no hydrogen of their own. A learned potential cooled each from a melt, at 10 K/ps from 1,900 to 700 K, at no pressure. r²SCAN relaxed the cells to zero pressure, though a cube keeps a shear stress of about 1 GPa, and aged them: it put a vacancy (neutral, and +2) or a proton at each O, or a hydride beside each metal atom, relaxed, undid that and relaxed again, and kept any form that was over 0.04 eV lower with no O–O or metal–metal bond. A wider search can still find lower ones. A sputtered or ALD film isn't made so, and its structure may differ.", "known_errors": "At 34 sites r²SCAN's search was repeated with twice the effort and another seed. Of their 60 forms, 49 kept their energy within 0.05 eV. Seven came out lower, by up to 0.4 eV (about 30% of r²SCAN's gap), and four higher, by up to 0.75. Forms in five compositions were relaxed again in cells eight times as large, in r²SCAN at the lower cutoff and with no new search. Some bare vacancies then gave their electrons to the band, and fell by 0.4 to 1.5 eV (30% of r²SCAN's gap or more), so the small cell can hold forms that a film wouldn't. They were all three neutral ones whose filled level lay within 0.3 eV of the conduction edge, three of 13 from there to 0.7, and seven of nine at +1 within 0.6, but none of 13 deeper forms. With electrons kept at the defect, 39 levels moved by 0.05 eV (root mean square; 4% of that gap), and 81 formation energies by 0.06, but 20 others, in which more than five atoms move over 0.5 Å, by 0.18 (15%). At the same structures, 16 r²SCAN levels differed in VASP by 0.04 eV, and 40 formation energies by 0.07 (root mean squares; 3 and 5% of the gap). From each method's conduction edge, 29 levels lay on average 0.57 eV higher in r²SCAN than in the RPA with G₀W₀'s edge, and 0.40 higher in HSE06 (19 and 14% of G₀W₀'s gap). DD-PBE0's and HISS's differed from the RPA's by 2 and 5% of it (root mean squares), though their gaps are 17% wider. Where the ionised vacancy barely stays at its site, how far it settles depends on the search. ", "lab_check": "We found no measured thermodynamic level or formation energy of this defect in an amorphous film, so those and their trends with composition are unchecked. In crystalline ZnO, each method makes the vacancy deep, with no stable +1 charge, as is observed. Its filled level's depth there was 32% (1.0 eV) less than its absorption peak's energy in HSE06, which misses our bar of 0.8 eV, and 9 to 11% less in DD-PBE0 and HISS. With no bar set, 53 neutral vacancies' filled levels in amorphous InGaZnO₄ were compared with the mean optical depths of states in two sorts of transistor, which were put down to vacancies only by comparison with DFT. On average HSE06's were 17 and 31% too shallow, DD-PBE0's 36 and 13% too deep, and HISS's within 15%. HSE06's gap of amorphous InGaZnO₄ is 21% under measured ones, and DD-PBE0's and HISS's are 8 to 9% over.", "cell": {"atoms": "Ga48 Zn24 O96", "side_Å": 12.77, "film's_density_g/cm³": 5.08}, "site": "cell 2, site 149 (Ga3), an O that was chosen at random, apart from its cell's others", "that_O_in_the_perfect_film": {"its_metals_(and_how_many_O_each_has)": "Ga at 1.89 Å (4 O), Ga at 1.93 Å (4 O), Ga at 1.96 Å (5 O)", "Bader_charge_e": -1.35, "electron's_potential_energy_over_the_mean_at_O_eV": -0.12, "atoms_within_3.5_Å_xyz": "O 0.00 0.00 0.00; Ga -0.68 1.72 0.38; Ga 1.11 -0.51 -1.50; Ga -1.10 -1.45 0.74; Ga 1.78 -0.97 1.27; O 1.93 -1.78 -0.46; O 0.27 -1.59 2.12; O 0.01 2.56 -1.12; O -2.65 -1.01 -0.27; O -0.21 -0.82 -2.72; O 2.42 0.73 1.52; O -2.52 1.60 0.45; O 0.04 2.39 1.91; O -0.79 -3.01 -0.20; Zn -2.18 -0.79 -2.09; O 2.30 0.72 -2.13; O -2.28 -1.02 2.29"}, "cell's_gap_eV": {"r²SCAN": 1.55, "HSE06": 2.74, "DD-PBE0": 4.08, "HISS": 3.7, "HSE06, relaxed": 2.79}, "calculated_static_permittivity_in_the_correction": 10.4, "charges": [{"charge": "+2", "starting_structures": "29, of which 2 went to another place or bonding", "film's_change": {"furthest_move": "Ga by 0.92 Å", "move_over_0.5_Å": "4 Ga, 3 O and 1 Zn", "bonds_broken": "1 Ga–O and 3 Zn–O", "bonds_made": "5 Ga–O and 2 Zn–O"}, "atoms_within_3.5_Å_xyz": "Ga 1.84 -0.93 1.21; O -2.28 -0.90 -0.18; O 0.26 -1.44 2.00; Ga -1.26 -1.93 1.01; O 1.82 -1.75 -0.46; Ga -1.07 2.33 0.63; O -0.05 2.50 -0.92; O -0.28 1.65 2.10; O 2.37 0.78 1.31; Ga 1.70 -0.94 -2.05; O 0.02 -0.96 -2.77; Zn -1.97 -0.91 -2.07; O -0.86 -3.12 -0.39; O -2.77 1.70 0.30; Ga 1.63 2.34 -1.74; O 2.45 0.71 -2.18; Zn -0.79 -0.02 3.27; Ga -3.33 0.08 1.02", "formation_energy_eV": {"r²SCAN": 3.47, "HSE06": 3.83, "DD-PBE0": 5.06, "HISS": 5.06, "HSE06, relaxed": 3.86}, "of_which_the_images'_correction_in_r²SCAN_eV": 0.4, "a_lower_form_one_hop_away": {"hop": "the vacancy moves", "barrier_in_r²SCAN_eV": 0.25, "formation_energy_eV": {"r²SCAN": 3.19, "HSE06": 3.56, "DD-PBE0": 4.75, "HISS": 4.63, "HSE06, relaxed": 3.56}}}, {"charge": "+1", "starting_structures": "8, of which 3 gave electrons to the conduction band and 1 trapped their charge elsewhere in the film", "trapped_electrons": {"of_the_highest_filled_level": "Ga with 3 O has 29% (and gains 0.49 e), Ga with 4 O has 9% (and gains 0.16 e)", "closest_of_those_metals": "Ga–Ga at 3.17 Å, against 3.21 in the perfect film"}, "film's_change": {"furthest_move": "Ga by 0.87 Å", "move_over_0.5_Å": "2 Ga", "bonds_broken": "1 Ga–O", "bonds_made": "3 Ga–O"}, "trapped_electrons'_Kohn–Sham_level_eV": {"r²SCAN": -0.64, "HSE06": -1.2, "DD-PBE0": -2.34, "HISS": -1.75, "HSE06, relaxed": -1.26}, "formation_energy_eV": {"r²SCAN": 4.62, "HSE06": 4.79, "DD-PBE0": 5.46, "HISS": 5.56, "HSE06, relaxed": 4.8}, "of_which_the_images'_correction_in_r²SCAN_eV": 0.13}, {"charge": "0", "starting_structures": "38, of which 7 gave electrons to the conduction band", "trapped_electrons": {"of_the_highest_filled_level": "Ga with 3 O has 21% (and gains 0.69 e), Ga with 4 O has 16% (and gains 0.51 e)", "closest_of_those_metals": "Ga–Ga at 2.57 Å, against 3.21 in the perfect film"}, "film's_change": {"furthest_move": "Ga by 0.85 Å", "move_over_0.5_Å": "2 Ga", "bonds_broken": "1 Ga–O", "bonds_made": "3 Ga–O"}, "atoms_within_3.5_Å_xyz": "Ga -0.67 1.34 0.48; Ga -1.06 -1.19 0.69; Ga 1.82 -0.99 1.26; O 0.01 2.27 -1.07; O 1.84 -1.81 -0.43; O 0.30 -1.53 2.12; Ga 1.66 -0.95 -2.00; O 2.35 0.73 1.34; O -2.71 -0.99 -0.33; O -0.02 -0.97 -2.74; O -0.85 -2.88 -0.12; O -0.06 2.37 1.93; O -2.56 1.63 0.46; Zn -2.11 -0.84 -2.12; O 2.47 0.66 -2.20; Ga 1.69 2.31 -1.81; O -2.31 -1.01 2.27", "trapped_electrons'_Kohn–Sham_level_eV": {"r²SCAN": -0.75, "HSE06": -1.44, "DD-PBE0": -2.58, "HISS": -2.0, "HSE06, relaxed": -1.47}, "formation_energy_eV": {"r²SCAN": 4.3, "HSE06": 4.18, "DD-PBE0": 4.34, "HISS": 4.66, "HSE06, relaxed": 4.18}}], "level_(+2/0)_from_the_conduction_edge_eV": {"r²SCAN": 0.42, "HSE06": 0.18, "DD-PBE0": -0.36, "HISS": -0.2, "HSE06, relaxed": 0.16}, "that_level_with_the_lower_forms_one_hop_away_eV": {"r²SCAN": 0.56, "HSE06": 0.31, "DD-PBE0": -0.21, "HISS": 0.01, "HSE06, relaxed": 0.31}, "stable_charge_at_the_conduction_edge,_before_any_hop": {"r²SCAN": "+2", "HSE06": "+2", "DD-PBE0": "0", "HISS": "0", "HSE06, relaxed": "+2"}, "those_methods_agree_on_it": false, "levels_with_every_charge_at_the_chosen_site_eV": {"(+2/+1)": {"r²SCAN": 1.15, "HSE06": 0.96, "DD-PBE0": 0.4, "HISS": 0.5, "HSE06, relaxed": 0.93}, "(+1/0)": {"r²SCAN": -0.32, "HSE06": -0.6, "DD-PBE0": -1.12, "HISS": -0.9, "HSE06, relaxed": -0.62}}, "correlation_energy_U_there,_the_second_electron's_level_less_the_first's_eV": {"r²SCAN": -1.46, "HSE06": -1.56, "DD-PBE0": -1.52, "HISS": -1.4, "HSE06, relaxed": -1.55}, "notes": ["At charge +2, the film doesn't go back once the defect is undone, but in r²SCAN stays 0.06 eV over where it began.", "At charge 0, the film doesn't go back once the defect is undone, but in r²SCAN stays 0.07 eV over where it began.", "In HISS, the other charge is the stable one after that hop."], "note_on_the_runs": "A run of rough relaxations has up to four, with the time of all and the steps of the longest.", "run_times": ["rough r²SCAN relaxations of a search, in our DFT code, 41 runs (167 to 168 atoms): 57 to 2,507 s each on 4 vCPUs (AMD EPYC, Intel Xeon).", "relaxations with a learned potential, and not DFT, 2 runs (167 atoms): 7 to 8 s each on one shared H100.", "r²SCAN relaxation and single point, in our DFT code, 6 runs (167 to 168 atoms): 152 to 1,328 s each on 8 vCPUs (AMD EPYC, Intel Xeon).", "single points in HSE06, DD-PBE0, HISS, with the search for lower states, in our DFT code, 3 runs (167 atoms): 40 to 152 s each on one H100.", "HSE06 relaxation and single point, in our DFT code, 3 runs (167 atoms): 21 to 57 s each on one H100.", "the molecule O₂ in each method, in our DFT code (2 atoms): 43 s on one H200.", "r²SCAN force constants by finite differences, in our DFT code (168 atoms): 259 s on 8 vCPUs (Intel Xeon).", "single points in HSE06, DD-PBE0, HISS, with the search for lower states, in our DFT code (168 atoms): 1,977 s on 16 vCPUs (Intel Xeon).", "HSE06 relaxation and single point, in our DFT code (168 atoms): 327 s on 16 vCPUs (AMD EPYC).", "single points in r²SCAN, HSE06, DD-PBE0, HISS, with the search for lower states, in our DFT code (168 atoms): 2,506 s on 32 vCPUs (AMD EPYC).", "single points in HSE06, with the search for lower states, in our DFT code (168 atoms): 42 s on one H100."]}